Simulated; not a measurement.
{"formula": "MgFeRhPt", "space_group": "F-43m", "property": "magnetic ground state among collinear orders", "method": {"name": "r²SCAN", "program": "dft", "known_error": "On metals of V to Ni other than oxides and halides in our tests, it told rightly whether a magnet has a net moment or is an antiferromagnet in 82 of 96, made strong magnets' net moments 14% too large on average, and gave moments to 13 of 22 that have no magnetic order. Its competing phases and elements may have used any of our builds. Put on one zero, their energies agreed within 0.13 meV per atom in nine of ten, but about one magnetic run in fifty ended in another state."}, "notes": ["The moments are spins alone, and a site's is that within a sphere whose radius is about 0.4 of its atom's shortest bond.", "The values with spin–orbit coupling rest on a further run, with no atom moved and the spins started along c. All the others leave it out.", "Moments that are too large can reverse the polarisation's sign, as they do in iron.", "r²SCAN puts the magnetic metals Cr, Fe and Co too low in energy beside many of their compounds, so one that has been made can seem unstable, most of all where that element is among its competing phases.", "In our tests r²SCAN made most magnetic metals' net moments too large, a few by over half. A weak moment can be several times too large, and even a large one may not be real.", "The magnetic orders were compared without spin–orbit coupling, which is strong on Rh, and can change which is lowest."], "caution": "Some of these results are doubtful; see the notes after them.", "structure": {"cell": {"a": 6.114}, "sites": [["Mg", "4a", 0, 0, 0], ["Fe", "4b", 0.5, 0.5, 0.5], ["Rh", "4c", 0.25, 0.25, 0.25], ["Pt", "4d", 0.75, 0.75, 0.75]], "relaxed_in": "r²SCAN", "starting_structure": "a calculated one from the Alexandria database"}, "values": {"magnetic_order": "ferromagnetic", "kind_of_order_is_decided_in_this_method": true, "net_moment_μB_per_formula_unit": 4.4, "magnetisation_T": 0.9, "site_moments_μB": {"Fe": 3.5, "Rh": 0.7, "Pt": 0.33}, "spin_polarisation_at_fermi_level_percent": -69, "with_spin_orbit": {"sizes_of_spin_moments_μB": {"Fe": 3.49, "Rh": 0.7, "Pt": 0.33}, "net_spin_moment_μB_per_formula_unit": 4.39}, "without_it_on_the_same_k_points": {"sizes_of_spin_moments_μB": {"Fe": 3.5, "Rh": 0.7, "Pt": 0.33}, "net_spin_moment_μB_per_formula_unit": 4.4}, "list_of_orders": [{"order": "parallel spins", "energy_meV_per_magnetic_atom": 0}, {"order": "spins opposed in 1/3 of the Fe–Fe pairs at 4.32 Å and 1/3 at 6.11 Å", "energy_meV_per_magnetic_atom": 42}, {"order": "spins opposed in 2/3 of the Fe–Fe pairs at 4.32 Å and none at 6.11 Å", "energy_meV_per_magnetic_atom": 72}, {"order": "spins opposed in 2/3 of the Fe–Fe pairs at 4.32 Å and 1/3 at 6.11 Å", "energy_meV_per_magnetic_atom": 87}]}, "ground_state": {"method": "r²SCAN", "program": "dft", "energy_above_hull_meV_per_atom": 80}, "notes_on_the_results": {"notes": ["By their coarse meshes of k-points, the list's energies can be several meV off.", "The polarisation is averaged over about 0.1 eV, and is negative since it favours the minority spin.", "This is the lowest state found from seven collinear starts. The list's distances and energies, per Fe, are from rougher runs with fewer k-points, on the structure relaxed from parallel spins. With the two compared states relaxed and with the full k-points, the best other state of short period (spins opposed in 2/3 of the pairs at 4.32 Å and none at 6.11 Å) lies 77 meV per Fe higher. An order that turns over less often, as with two layers up and two down, or unevenly, as with one spin in four, lies closer to parallel spins, at +42 meV per Fe in the rougher runs, but isn't counted as the best other state. The list leaves out further states, from +115 up.", "It isn't a half-metal: the minority spin has a gap of 0.29 eV, but the Fermi level lies 0.21 eV above it.", "Spin–orbit coupling takes the ground state's density of states at the Fermi level from 0.83 to 0.66 per eV per atom. So large a change may come from a sharp peak, and is then unreliable."]}}